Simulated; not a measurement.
{"formula": "BaLaFe2O6", "space_group": "P4/mmm", "property": "relaxed structure and formation energy", "method": {"name": "r²SCAN+U (U = 2.5 eV on Fe)", "program": "dft", "known_error": "On oxides and halides with a U in our tests, it missed measured formation enthalpies by 0.03 eV per atom and volumes by 1% on average. Its competing phases and elements may have used any of our builds. Put on one zero, their energies agreed within 0.13 meV per atom in nine of ten, but about one magnetic run in fifty ended in another state."}, "notes": ["A learned potential took the relaxation's first steps, and DFT finished it. No distortion of lower symmetry was looked for, except any that an order of spins or orbitals brings, so the crystal may be unstable against one.", "The hull is built from a list of measured and predicted phases of these elements, in the same method. Most of those were relaxed by a learned potential and then loosely by DFT, which in a few left the potential's cell as it was.", "The energies of the metals with a U, and of O₂, F₂ and Cl₂, each have a shift that is fitted to measured formation enthalpies.", "The states at the Fermi level are averaged over about 0.1 eV.", "A label such as O1 counts that element's sites, in the structure's order.", "The formation energy is relative to bcc Ba, double hcp La, Fe's fitted energy and O₂'s fitted energy.", "r²SCAN+U can choose the wrong magnetic order, or give one to a crystal that really has none."], "caution": "Some of these results are doubtful; see the notes after them.", "values": {"formation_energy_eV_per_atom": -2.523, "energy_above_hull_meV_per_atom": 5, "band_gap_eV": 0.0, "states_at_fermi_level_per_eV_per_atom": 0.1, "unenhanced_sommerfeld_coefficient_mJ_per_K2_per_mol_of_atoms": 0.24, "density_g_per_cm3": 6.59, "volume_Å3_per_atom": 12.2, "magnetic_order": "antiferromagnetic", "kind_of_order_is_decided_in_this_method": true, "net_moment_μB_per_formula_unit": 0.0, "dimensions_of_bonding": 3, "is_polar": false, "nearest_neighbours_Å": {"Fe–O": 1.96, "La–O": 2.68, "Ba–O": 2.79}, "neighbours": {"Ba": "12 O (4 at 2.79 and 8 at 2.89 Å) [BaO₁₂ cuboctahedron]", "La": "12 O (8 at 2.68 and 4 at 2.79 Å) [LaO₁₂ cuboctahedron]", "Fe": "6 O (2 at 1.96 and 4 at 1.98 Å) [FeO₆ octahedron, angles 86 to 94°]", "O1": "2 Fe at 1.96 Å (180° apart) and 4 Ba at 2.79 Å", "O2": "2 Fe at 1.96 Å (180° apart) and 4 La at 2.79 Å", "O3": "2 Fe at 1.98 Å (171° apart), 2 La at 2.68 Å and 2 Ba at 2.89 Å"}, "shortest_distances_of_other_pairs_Å": {"La–Fe": 3.41, "Ba–Fe": 3.41, "Fe–Fe": 3.92, "Ba–La": 3.92, "Ba–Ba": 3.94, "La–La": 3.94}, "lowest_mixture_of_other_formulas": [{"formula": "BaFeO3", "space_group": "R3m", "share_of_atoms": 0.5, "formation_energy_eV_per_atom": -2.208}, {"formula": "LaFeO3", "space_group": "Pnma", "share_of_atoms": 0.5, "formation_energy_eV_per_atom": -2.848, "structure_is_from": "the Materials Project"}], "energy_above_that_mixture_meV_per_atom": 5}, "structure": {"cell": {"a": 3.944, "c": 7.843}, "sites": [["Ba", "1a", 0, 0, 0], ["La", "1b", 0, 0, 0.5], ["Fe", "2h", 0.5, 0.5, 0.2504], ["O", "1c", 0.5, 0.5, 0], ["O", "1d", 0.5, 0.5, 0.5], ["O", "4i", 0, 0.5, 0.2696]], "relaxed_in": "r²SCAN+U (U = 2.5 eV on Fe)", "before_relaxation": {"source": "a guess, made by putting other elements into another crystal's structure, and relaxing or resizing it with learned potentials", "space_group": "P4/mmm", "cell": {"a": 3.92, "c": 7.809}, "sites": [["Ba", "1a", 0, 0, 0], ["La", "1b", 0, 0, 0.5], ["Fe", "2h", 0.5, 0.5, 0.2519], ["O", "1c", 0.5, 0.5, 0], ["O", "1d", 0.5, 0.5, 0.5], ["O", "4i", 0, 0.5, 0.2684]]}}, "notes_on_the_results": {"notes": ["Through its 12 O, Ba shares faces with 4 Ba, 2 La and 8 Fe, and corners with 4 Ba and 8 La. Through its 12 O, La shares faces with 2 Ba, 4 La and 8 Fe, and corners with 8 Ba and 4 La. Through its 6 O, Fe shares faces with 4 Ba and 4 La, and corners with 6 Fe (Fe–O–Fe 171 to 180°).", "Another structure of this formula, one from the Materials Project in space group Fm-3m, lies 44 meV per atom above the crystal.", "The relaxed crystal is itself among the listed phases, one built by analogy with a form of BaLaMn₂O₆.", "The Fe ions lie on a symmetry axis and, by a rough count from the net moment, may have their d level partly filled, and no run started from a Jahn–Teller distortion that alternates from ion to ion. So r²SCAN+U could have missed a gap that needs such a distortion, or an order of the orbitals or charges.", "Occupations of the d shells' natural orbitals, out of 1 for each spin, with U = 2.5 eV on Fe: Fe, majority 1.00 × 3, 0.94, 0.93 and minority 0.29, 0.26, 0.13 × 2, 0.12.", "The electrons with a U may settle in several states, and this is the lowest that a search found in this cell.", "The crystal comes out as a metal with its U, which suits insulators: a U favours moments, and an order of charges or orbitals that would open a gap can be missed."]}, "run_times": {"relaxation_and_ground_state": ["The learned potential PET-OMat, first guess at the structure, which DFT may not use (10 atoms): 12 s on 4 vCPUs (AMD EPYC).", "r²SCAN+U single point, 16 runs: from 7 s (10 atoms, 64 k-points, spin-polarised) to 24 s (20 atoms, 144 k-points, spin-polarised, light settings) on 4 vCPUs (AMD EPYC), summing to 3.8 min.", "r²SCAN+U single point, 7 runs (spin-polarised): from 10 s (20 atoms, 108 k-points, light settings) to 22 s (20 atoms, 400 k-points) on 16 vCPUs (AMD EPYC), summing to 93 s.", "r²SCAN+U search for the lowest filling of the orbitals, 2 runs (spin-polarised, light settings): 7 s (10 atoms, 18 k-points) and 8 s (20 atoms, 16 k-points) on 4 vCPUs (AMD EPYC).", "r²SCAN+U relaxation, 3 runs (spin-polarised): from 13 s (10 atoms, 294 k-points, 5 steps) to 29 s (20 atoms, 160 k-points, 6 steps) on 16 vCPUs (AMD EPYC), summing to 61 s.", "r²SCAN+U single point with band energies (20 atoms, 392 k-points, bands at 111 k-points, spin-polarised): 33 s on 16 vCPUs (AMD EPYC).", "Together these used 67 vCPU-minutes."]}}